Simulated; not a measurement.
{"material": "amorphous Y₀.₈Zr₀.₂O₁.₆ on GaN", "family": "amorphous insulators on GaN and silicon carbide", "design": {"channel": "GaN", "host": "Y", "guest": "Zr", "share": 0.2, "nitrogen": 0}, "what": "one cell of amorphous Y₀.₈Zr₀.₂O₁.₆", "formula": "Y32Zr8O64", "method": "Quenched from the melt with the learned potential PET-MAD, which also gave the vibrations, and relaxed with its cell in r²SCAN (our DFT code). The gap with vibrations is from one snapshot, so its difference from the gap at rest is noisy. A gap is at Γ. It passes over one filled level for every 20 anions, and up to as many empty ones that are spread over fewer than ten atoms. The optical permittivity is from r²SCAN in VASP.", "check_against_measurements": {"summary": "Barriers for holes were compared with 18 photoemission values from three groups, mostly of simple oxides on GaN. A change of insulator within one group's values was 0.63 eV off, against 1.03 eV for predicting no change, but among the metal oxides alone it was hardly better than predicting no change. Barriers for electrons failed the same check (1.6 eV off, no better than no change), and oxynitrides, the interface's own dipole and the other properties are unchecked.", "properties": {"barrier for holes": {"bar": "missed, with an error in a change of 0.63 eV, where 0.5 was allowed and predicting no change gives 1.03", "least_change_taken_as_resolved": "0.65 eV"}}, "failed": {"barrier for electrons": "an error in a change of 1.63 eV, against a bar of 0.50 and 1.60 for predicting no change"}}, "known_limit": "Against 12 measured cases on GaN and SiC, ten of this method's conduction edges were within about 0.8 eV, as often high as low. MgO's was about 3 eV too low, and that of an oxide of Al and Ti 1.5 eV too high. So a change in the barrier for electrons between insulators was no better than predicting none.", "caveats": ["By our own rule, a cell is partly crystallised if its cations' strongest Bragg peak is over half a perfect crystal's. Glassy ones have 0.15 to 0.4 of it, and some lie between.", "The hybrid's gaps of these glasses can miss those of real films by about 2 eV either way. Silica's is 9.9 eV against a measured 8.9 (Afanas'ev and Stesmans, 2000), and MgO's barriers on GaN are 2.3 eV for holes and 0.1 for electrons, against a measured 1.2 and 2.8 (Supardan and colleagues, 2019)."], "quench_ps": 13.8, "partly_crystallised": false, "density_g_cm3": 4.992, "optical_permittivity_zz": 3.889, "gap_ev": {"r2scan": 4.195, "hse06": 5.208, "dielectric_dependent_pbe0": 6.013, "dielectric_dependent_pbe0_with_vibrations": 5.422}, "cations": {"Y": {"anions_around": 6.281, "median_bond_angstrom": 2.279}, "Zr": {"anions_around": 5.75, "median_bond_angstrom": 2.1}}, "largest_force_left_ev_angstrom": 0.092, "structure_from_learned_potential": {"lattice_angstrom": [[11.597, 0.0, 0.0], [0.0, 11.597, 0.0], [0.0, 0.0, 11.597]], "sites_fractional": [["O", 0.3407, 0.8243, 0.9756], ["Y", 0.6207, 0.5173, 0.4748], ["Y", 0.3186, 0.7667, 0.414], ["Y", 0.8744, 0.6008, 0.5745], ["O", 0.7319, 0.1497, 0.5745], ["O", 0.956, 0.2516, 0.641], ["O", 0.6874, 0.6162, 0.6344], ["Y", 0.0865, 0.9302, 0.3254], ["Y", 0.0426, 0.7086, 0.1348], ["Zr", 0.4557, 0.7407, 0.88], ["O", 0.3682, 0.5904, 0.8609], ["O", 0.5212, 0.3687, 0.7937], ["Y", 0.2878, 0.1919, 0.3641], ["Y", 0.8382, 0.3109, 0.4921], ["O", 0.8954, 0.6885, 0.2607], ["O", 0.5548, 0.124, 0.8969], ["O", 0.0138, 0.9973, 0.8668], ["O", 0.4009, 0.5358, 0.1095], ["Y", 0.9636, 0.6334, 0.8727], ["O", 0.2236, 0.0398, 0.0137], ["Y", 0.4845, 0.4581, 0.9597], ["Y", 0.6844, 0.1206, 0.7605], ["O", 0.5803, 0.8277, 0.9699], ["O", 0.5091, 0.1324, 0.6574], ["O", 0.9004, 0.1477, 0.4168], ["Zr", 0.5711, 0.2317, 0.5196], ["O", 0.3826, 0.294, 0.2363], ["Zr", 0.1012, 0.7878, 0.5944], ["O", 0.773, 0.2899, 0.8222], ["Y", 0.4183, 0.2106, 0.8107], ["O", 0.8003, 0.4972, 0.4184], ["O", 0.1903, 0.8945, 0.4898], ["Y", 0.8746, 0.896, 0.7675], ["O", 0.9885, 0.7168, 0.4807], ["O", 0.1246, 0.2793, 0.7741], ["O", 0.3189, 0.3302, 0.9271], ["O", 0.1032, 0.7211, 0.9561], ["Y", 0.7191, 0.7112, 0.0074], ["O", 0.7762, 0.0243, 0.8987], ["O", 0.8994, 0.9243, 0.3623], ["O", 0.9644, 0.2738, 0.9548], ["Zr", 0.9507, 0.341, 0.7963], ["Y", 0.7741, 0.2607, 0.0197], ["O", 0.4515, 0.8862, 0.4993], ["Zr", 0.8284, 0.0123, 0.5087], ["O", 0.9658, 0.7335, 0.7092], ["Y", 0.1632, 0.207, 0.9689], ["O", 0.1883, 0.162, 0.5325], ["O", 0.2002, 0.8699, 0.7184], ["Y", 0.6106, 0.006, 0.0308], ["O", 0.667, 0.161, 0.1386], ["O", 0.768, 0.9157, 0.1382], ["Y", 0.5121, 0.9757, 0.3416], ["O", 0.6285, 0.3841, 0.0568], ["O", 0.6944, 0.9809, 0.3781], ["O", 0.8653, 0.7997, 0.9298], ["O", 0.2635, 0.4431, 0.6421], ["O", 0.4583, 0.1387, 0.4196], ["O", 0.2075, 0.6553, 0.5343], ["Y", 0.7789, 0.5254, 0.2299], ["O", 0.8745, 0.4977, 0.7482], ["O", 0.1562, 0.7616, 0.2872], ["O", 0.7317, 0.9236, 0.6448], ["O", 0.9012, 0.1165, 0.1077], ["O", 0.1528, 0.313, 0.1189], ["Y", 0.5653, 0.3065, 0.2213], ["Y", 0.4894, 0.6374, 0.2305], ["Y", 0.2696, 0.4381, 0.205], ["Y", 0.1751, 0.8897, 0.9034], ["O", 0.0601, 0.4715, 0.89], ["O", 0.3213, 0.5817, 0.3369], ["Y", 0.7958, 0.1094, 0.2619], ["Zr", 0.7779, 0.8089, 0.2946], ["O", 0.471, 0.3825, 0.4909], ["Y", 0.2367, 0.4642, 0.8242], ["O", 0.6893, 0.7371, 0.4238], ["Y", 0.3216, 0.9375, 0.1359], ["O", 0.2212, 0.3916, 0.408], ["O", 0.479, 0.0199, 0.1613], ["O", 0.6716, 0.6905, 0.1853], ["Y", 0.127, 0.3362, 0.5692], ["Zr", 0.3439, 0.5016, 0.4989], ["O", 0.882, 0.5811, 0.0435], ["Y", 0.0026, 0.4161, 0.0826], ["O", 0.8483, 0.3587, 0.172], ["O", 0.9999, 0.4639, 0.5147], ["O", 0.275, 0.0857, 0.7692], ["O", 0.4234, 0.8141, 0.2651], ["O", 0.9712, 0.965, 0.61], ["O", 0.4649, 0.6345, 0.5061], ["Y", 0.3591, 0.9643, 0.648], ["O", 0.6795, 0.3715, 0.5878], ["O", 0.6052, 0.6025, 0.8967], ["O", 0.4667, 0.8276, 0.7314], ["Y", 0.6785, 0.4607, 0.7583], ["Y", 0.1007, 0.095, 0.6873], ["Y", 0.5941, 0.7817, 0.5851], ["O", 0.0934, 0.5343, 0.2035], ["O", 0.6762, 0.2512, 0.3734], ["O", 0.5951, 0.4893, 0.288], ["Zr", 0.9092, 0.9709, 0.0269], ["O", 0.0331, 0.8997, 0.1277], ["O", 0.2407, 0.03, 0.284], ["Y", 0.0903, 0.587, 0.3866]]}, "structure_after_r2scan": {"lattice_angstrom": [[11.712, -1.041, -0.04], [-1.041, 11.261, -0.208], [-0.04, -0.208, 11.699]], "sites_fractional": [["O", 0.362, 0.875, 0.9793], ["Y", 0.6105, 0.5216, 0.4595], ["Y", 0.3139, 0.762, 0.3875], ["Y", 0.8823, 0.5918, 0.5928], ["O", 0.7017, 0.1404, 0.5454], ["O", 0.9616, 0.2288, 0.6564], ["O", 0.7434, 0.6806, 0.6481], ["Y", 0.1062, 0.9585, 0.405], ["Y", 0.0527, 0.73, 0.1505], ["Zr", 0.4198, 0.7708, 0.859], ["O", 0.3711, 0.59, 0.8631], ["O", 0.5509, 0.3324, 0.8563], ["Y", 0.3015, 0.2113, 0.3872], ["Y", 0.7978, 0.3192, 0.4535], ["O", 0.9012, 0.6889, 0.2704], ["O", 0.5691, 0.0956, 0.9132], ["O", 0.0453, 0.0044, 0.8746], ["O", 0.4147, 0.5502, 0.119], ["Y", 0.9709, 0.639, 0.885], ["O", 0.2715, 0.0704, 0.0072], ["Y", 0.4796, 0.4704, 0.967], ["Y", 0.6683, 0.0677, 0.7377], ["O", 0.5637, 0.809, 0.9567], ["O", 0.5025, 0.1369, 0.6841], ["O", 0.9099, 0.1854, 0.4071], ["Zr", 0.5469, 0.229, 0.5378], ["O", 0.3669, 0.2981, 0.2312], ["Zr", 0.15, 0.7424, 0.6155], ["O", 0.7534, 0.2634, 0.7814], ["Y", 0.4114, 0.1718, 0.8579], ["O", 0.7955, 0.517, 0.4125], ["O", 0.2211, 0.8806, 0.5232], ["Y", 0.8587, 0.8579, 0.7218], ["O", 0.0249, 0.695, 0.4919], ["O", 0.0916, 0.2568, 0.8381], ["O", 0.3243, 0.3204, 0.9162], ["O", 0.1089, 0.7601, 0.9776], ["Y", 0.7074, 0.7272, 0.9842], ["O", 0.8002, 0.9999, 0.8486], ["O", 0.9207, 0.9283, 0.3764], ["O", 0.8832, 0.3037, 0.9666], ["Zr", 0.9313, 0.3285, 0.8022], ["Y", 0.6939, 0.2656, 0.9666], ["O", 0.4618, 0.8671, 0.4905], ["Zr", 0.8351, 0.0294, 0.4899], ["O", 0.0036, 0.7299, 0.7154], ["Y", 0.1469, 0.1916, 0.0021], ["O", 0.1556, 0.1376, 0.5132], ["O", 0.2704, 0.8046, 0.7482], ["Y", 0.5785, 0.9847, 0.0572], ["O", 0.6878, 0.1651, 0.1246], ["O", 0.7546, 0.9308, 0.0947], ["Y", 0.5447, 0.9963, 0.3574], ["O", 0.6314, 0.3997, 0.0774], ["O", 0.7321, 0.988, 0.3303], ["O", 0.8671, 0.7925, 0.9013], ["O", 0.2204, 0.4055, 0.6401], ["O", 0.4247, 0.0959, 0.4631], ["O", 0.2426, 0.6353, 0.5384], ["Y", 0.7603, 0.5247, 0.2041], ["O", 0.8698, 0.4905, 0.7563], ["O", 0.1868, 0.8273, 0.2739], ["O", 0.7314, 0.9295, 0.6111], ["O", 0.968, 0.1225, 0.0834], ["O", 0.154, 0.3563, 0.0932], ["Y", 0.5441, 0.2827, 0.2136], ["Y", 0.5211, 0.6632, 0.2464], ["Y", 0.2751, 0.4515, 0.2198], ["Y", 0.2006, 0.9134, 0.889], ["O", 0.0572, 0.4797, 0.8841], ["O", 0.3728, 0.5869, 0.3624], ["Y", 0.8435, 0.1568, 0.214], ["Zr", 0.8214, 0.8402, 0.2439], ["O", 0.4406, 0.3512, 0.4962], ["Y", 0.2229, 0.4344, 0.8277], ["O", 0.6282, 0.7119, 0.409], ["Y", 0.3062, 0.9674, 0.1631], ["O", 0.2169, 0.3788, 0.4004], ["O", 0.4773, 0.0692, 0.1977], ["O", 0.6964, 0.6971, 0.1667], ["Y", 0.0747, 0.303, 0.5152], ["Zr", 0.3329, 0.4929, 0.5221], ["O", 0.9025, 0.5798, 0.0552], ["Y", 0.9986, 0.4265, 0.0819], ["O", 0.8788, 0.3727, 0.2391], ["O", 0.9652, 0.4381, 0.5109], ["O", 0.2665, 0.0576, 0.7529], ["O", 0.4436, 0.8377, 0.2539], ["O", 0.9631, 0.9772, 0.601], ["O", 0.4842, 0.5833, 0.5888], ["Y", 0.3799, 0.9671, 0.628], ["O", 0.6706, 0.3879, 0.5782], ["O", 0.6333, 0.5749, 0.8857], ["O", 0.5073, 0.875, 0.7299], ["Y", 0.6769, 0.4487, 0.7579], ["Y", 0.0927, 0.1081, 0.7043], ["Y", 0.5866, 0.7705, 0.5819], ["O", 0.1076, 0.5599, 0.2166], ["O", 0.623, 0.2392, 0.373], ["O", 0.5878, 0.4817, 0.283], ["Zr", 0.9039, 0.9728, 0.9851], ["O", 0.951, 0.877, 0.1327], ["O", 0.2093, 0.0657, 0.2808], ["Y", 0.99, 0.5531, 0.3594]]}, "run_times": ["r²SCAN and HSE06 on the channel's crystal in our DFT code (4 atoms): 11 s on 16 vCPUs (Intel Xeon).", "melt, quench and vibrations of the glass with PET-MAD, 6 runs (104 atoms): 812 to 2,100 s each on 4 vCPUs (AMD EPYC, Intel Xeon).", "r²SCAN relaxation of the glass in our DFT code, 6 runs (104 atoms): 89 to 534 s each on 16 vCPUs (AMD EPYC).", "levels of the glass in our DFT code, once with HSE06 and twice with dielectric-dependent PBE0, 6 runs (104 atoms): 220 to 393 s each on 16 vCPUs (AMD EPYC).", "melt and quench of the insulator on the channel with PET-MAD, 10 runs (281 atoms): 945 to 1,858 s each on 16 vCPUs (AMD EPYC, Intel Xeon).", "r²SCAN relaxation of the stack in our DFT code, 10 runs (371 atoms): 319 to 731 s each on 16 vCPUs (AMD EPYC, Intel Xeon)."]}